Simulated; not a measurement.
{"formula": "Hg2PBrCl", "space_group": "C2/m", "property": "point defect", "of": {"defect": "interstitial H"}, "method": {"name": "HSE06 supercell at one k-point, with the atoms held where r²SCAN+rVV10 left them after a search in PBEsol, and corrected for its size", "program": "VASP 6.6.1, with our DFT code for the band gap and the permittivities, and pydefect 0.10.1 for the correction", "known_error": "Hydrogen's levels were 0.09 eV from measured ones on average in eight semiconductors."}, "notes": ["Charges from +1 to −1 were calculated, in a supercell of 50 atoms whose images lie 11.2 Å apart. There, at one mean-value k-point, away from Γ, VASP relaxed 14 defect structures with PBEsol, and then, with r²SCAN+rVV10, the best at each charge that the defect held. A relaxation stops, often at its first step in the second functional, once it is predicted to gain under 4 meV more in the first or 8 meV in the second, and that gain is counted. One that runs out of steps may have up to 50 meV left. The size correction (after Kumagai and Oba) uses a static permittivity of 17 to 27 by axis.", "Only its likeliest places were calculated, so a lower one may have been missed. Only the nearest neighbours are listed, so longer bonds may be left out.", "The remaining notes are on the crystal's structure and ground state.", "The gap in r²SCAN+rVV10 is typically 20 to 30% too narrow, by our tests."], "structure": {"cell": {"a": 8.857, "b": 8.064, "c": 7.735, "beta": 117.53}, "sites": [["Hg", "4e", 0.25, 0.25, 0], ["Hg", "4i", 0.2227, 0, 0.4266], ["P", "4i", 0.139, 0, 0.081], ["Br", "4h", 0, 0.2293, 0.5], ["Cl", "4i", 0.391, 0, 0.7826]], "relaxed_in": "r²SCAN+rVV10", "starting_structure": "a calculated one, made by putting other elements into a structure from the Materials Project or the Crystallography Open Database and relaxing it with the learned potential PET-OMat"}, "values": {"host_band_gap_eV": 2.13, "stable_charges": [1, -1], "transition_levels": [{"charges": "+1/-1", "above_valence_band_eV": 1.9, "below_conduction_band_eV": 0.23}]}, "ground_state": {"method": "r²SCAN+rVV10", "program": "our DFT code", "energy_above_hull_meV_per_atom": 0, "magnetic_order": "none"}, "notes_on_the_results": {"notes": ["VASP then ran HSE06 on three of the defect's structures and on the perfect cell, with the atoms held. Those are the states that were stable in r²SCAN or might become so, and the hybrid hasn't tested any other charge. The valence-band top is the perfect cell's highest level, moved by r²SCAN's step from its k-point to the true top, and the gap of 2.1 eV is HSE06's by our DFT code. These values leave out spin–orbit coupling, which narrows the ground state's gap by 0.04 eV.", "As the Fermi level rises through the gap, the defect's charge goes from +1 to −1. (+1/−1) lies 1.90 eV above the valence-band top and 0.23 eV below the conduction-band bottom. It takes more than one electron at once (negative U), and there the charge 0 lies 0.22 eV higher by a hydrogen-like estimate.", "Counting from the valence-band top, the study from r²SCAN+rVV10's energies, in the same gap, has (+1/−1) at 1.75 eV.", "At a charge of +1, it has 1 Cl at 1.41 Å, and one Hg atom has moved 0.7 Å away from it. At a charge of −1, it has 1 P at 1.45 Å, and one P atom has moved 0.7 Å towards it."]}, "run_times": {"this_property": ["Our DFT code, r²SCAN single point, 2 runs (10 atoms): 13 s (45 k-points) and 25 s (175 k-points) on 4 vCPUs (Intel Xeon).", "Our DFT code, r²SCAN single point with band energies (10 atoms, 45 k-points, bands at 104 k-points): 10 s on 16 vCPUs (Intel Xeon).", "Our DFT code, r²SCAN single point with band energies, 3 runs (10 atoms): from 11 s (45 k-points, bands at 11 k-points) to 18 s (45 k-points, bands at 31 k-points) on 4 vCPUs (Intel Xeon), summing to 44 s.", "Our DFT code, HSE06 single point with band energies (10 atoms, 45 k-points, bands at 6 k-points): 82 s on 16 vCPUs (Intel Xeon).", "Our DFT code, r²SCAN DFPT Γ-point phonons, permittivity and Born charges with their ground state (10 atoms, 60 k-points, further k-points of its own for the field's response): 1.7 min on 16 vCPUs (Intel Xeon).", "Our DFT code, r²SCAN DFPT Γ-point phonons with their ground state (10 atoms, 245 k-points): 94 s on 16 vCPUs (Intel Xeon).", "pydefect, finite-size charge corrections, 19 runs: 1 to 3 s each on 4 vCPUs, summing to 44 s.", "Its runs, timed or not, include those on the perfect crystal, and the semilocal search for the defect's structures."]}}